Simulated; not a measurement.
{"formula": "Sr3Au4Ga2", "space_group": "C2/m", "property": "plasma frequency and Fermi velocity", "method": {"name": "r²SCAN", "program": "The DFT code and BoltzTraP2 26.3.1", "known_error": "In our tests on 28 metals, its plasma frequencies missed the measured ones by 13% in the median and were mostly too high, most of all in the magnets Fe and FeSn, at 1.7 and 2.6 times the measured."}, "notes": ["BoltzTraP2 interpolated the bands from 2017 irreducible k-points. The sums over the Fermi surface are at 300 K, without spin–orbit coupling. The plasma frequency is Drude's, unscreened. All electrons are taken to have one mean free path λ, which isn't calculated. Correlations that make electrons heavier are left out."], "values": {"plasma_frequency_eV": 3.34, "rms_fermi_velocity_1e5_m_per_s": 4.49, "resistivity_times_mean_free_path_1e-16_ohm_m2": 22.6, "lowest_plasma_frequency_eV": 2.56, "highest_plasma_frequency_eV": 4.12, "resistivity_times_mean_free_path_along_best_axis_1e-16_ohm_m2": 15.1, "resistivity_times_mean_free_path_along_worst_axis_1e-16_ohm_m2": 34.9}, "structure": {"cell": {"a": 11.271, "b": 4.665, "c": 9.024, "beta": 110.83}, "sites": [["Sr", "2a", 0, 0, 0], ["Sr", "4i", 0.3663, 0, 0.309], ["Au", "4i", 0.1054, 0, 0.4161], ["Au", "4i", 0.2789, 0, 0.9236], ["Ga", "4i", 0.3366, 0, 0.667]], "relaxed_in": "r²SCAN", "starting_structure": "a calculated one from the Open Quantum Materials Database"}, "ground_state": {"method": "r²SCAN", "program": "dft", "energy_above_hull_meV_per_atom": 5, "magnetic_order": "none"}, "notes_on_the_results": {"notes": ["The plasma frequency is 4.12 eV along b, 3.16 at 8° from c and 2.56 at 8° from the normal to the bc plane, with a root mean square of 3.34. On their own k-mesh, these sums have 0.52 states per eV and atom at the Fermi level.", "The resistivity times λ is 15.1 × 10⁻¹⁶ Ω m² along b, 26.5 at 10° from c and 34.9 at 10° from the normal to the bc plane, with a harmonic mean of 22.6."]}, "run_times": {"this_property": ["r²SCAN single point with band energies, 8 runs (9 atoms, 240 k-points): from 14 s (bands at 112 k-points) to 31 s (bands at 1,009 k-points) on 16 vCPUs (AMD EPYC), summing to 3.3 min.", "BoltzTraP2, band interpolation and Boltzmann transport, 4 runs (9 atoms, 6 bands): from 5 s (112 irreducible k-points) to 19 s (2,017 irreducible k-points) on 4 vCPUs (AMD EPYC), summing to 39 s.", "Together these used 55 vCPU-minutes."]}}